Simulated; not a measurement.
{"formula": "Y3Fe2Ge3", "space_group": "Cmcm", "property": "Bader charges", "method": {"name": "r²SCAN, with Bader's analysis of the density", "program": "our DFT code", "known_error": "In our tests on over 100 crystals, our DFT code's and VASP's mean charges of an element differed by 0.01 e in the median, and by about 0.3 e at most, in perchlorates, where our DFT code's match a calculation with all the electrons."}, "notes": ["Sites are numbered by element in the order of the structure's list, and are given only where an element's atoms differ by 0.05 e or more.", "A Bader charge is not an oxidation state: in a salt it's usually smaller, and in an alloy it also counts how the atoms share the space.", "Our own script averages the atoms' charges, and gives any maximum of the density on a bond between two like atoms of a non-metal or metalloid to those atoms.", "Electrons between the atoms, as in an electride, count as an atom's unless the density has a maximum there.", "The remaining notes are on the crystal's structure and ground state.", "r²SCAN puts the magnetic metals Cr, Fe and Co too low in energy beside many of their compounds, so one that has been made can seem unstable, most of all where that element is among its competing phases.", "r²SCAN can give a metal moments that are too large, or that the real one lacks, and can choose the wrong order."], "structure": {"cell": {"a": 4.155, "b": 10.842, "c": 14.092}, "sites": [["Y", "4c", 0, 0.1403, 0.25], ["Y", "8f", 0, 0.4224, 0.114], ["Fe", "8f", 0, 0.279, 0.5831], ["Ge", "4c", 0, 0.8365, 0.25], ["Ge", "8f", 0, 0.117, 0.0415]], "relaxed_in": "r²SCAN", "starting_structure": "a guess, made by putting other elements into another crystal's structure, and relaxing or resizing it with learned potentials"}, "values": {"mean_charges_e": {"Y": 1.57, "Fe": -0.2, "Ge": -1.44}, "charges_of_unlike_sites_e": {"Ge1": -1.87, "Ge2": -1.22}, "mean_basin_volumes_Å3": {"Y": 16.6, "Fe": 16.7, "Ge": 25.2}}, "ground_state": {"method": "r²SCAN", "program": "our DFT code", "energy_above_hull_meV_per_atom": 77, "magnetic_order": "antiferromagnetic"}, "run_times": {"this_property": ["Our DFT code, r²SCAN single point with Bader charges (16 atoms, 288 k-points, spin-polarised): 2.6 min on 16 vCPUs (Intel Xeon)."]}}